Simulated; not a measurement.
{"material": "amorphous Si₇₉B₂₁ oxide", "family": "silicate glasses and oxynitrides", "design": {"base": "Si", "second": "B", "second_percent": 21, "third": null, "third_percent": 0, "fourth": null, "fourth_percent": 0, "nitrogen": 0}, "nominal_atomic_percent": {"B": 7.25, "O": 65.46, "Si": 27.29}, "method": "One cell of this glass, which learned potentials quenched from the melt and DFT then relaxed. One cell's values scatter about the glass's. Springs kept the hot anions from pairing. So fast a quench leaves more disorder than a real glass has, and the composition may really crystallise or unmix. VASP then calculated the cells in r²SCAN+rVV10 at one k-point, without spin. A cell counts as relaxed if no force is over 0.15 eV/Å. A learned potential proposes how the ions follow a strain or a field, and directions in which it slides are pinned. That can leave one cell's modulus a fifth too high. The moduli are Voigt's averages, an upper bound. Neighbours are counted within 1.32 times the cation's usual distance to its three nearest anions, and their means are over the cations. The mean bond length averages each kind of bond's median. The formation energy is from the elements' crystals and molecules, whose runs had their own cutoff and k-meshes, with no correction. The electrons' responses are plain r²SCAN's. The spectrum is of independent electrons on a finer mesh, with the empty bands raised by HSE06's shift. Tauc's line is fitted where α is 30,000 to 200,000 per cm, and no gap is given where it ends well below the cells' lowest transitions. The index is at 633 nm, from ε∞ in a finite field, with that spectrum's dispersion.", "check_against_measurements": {"summary": "Against measurements on dense films and bulk glasses of oxides and oxynitrides, this method's mean error, and its root-mean-square error in a change, were: density 1% low and 5% (45 cases); Young's modulus 18% low and 21% (29 cases); index 1% high and 3% (34 cases); dielectric constant κ 3% low and 37% (76 cases); Tauc gap 13% low and 23% (31 cases, and 1 with no value). Over amorphous materials of all sorts, they were 1% high and 2% for 50 bond lengths, and 1% high and 13% for 53 coordination numbers. No formation energy or thermal conductivity was compared.", "properties": {"density": {"bar": "met", "least_change_taken_as_resolved": "12%"}, "Young's modulus": {"bar": "missed, with an error in a change of 21% (23% among films), against a bar of 11% and 64% for predicting no change", "least_change_taken_as_resolved": "26%"}, "refractive index": {"bar": "missed, with an error in a change of 4.1% among films, against a bar of 3.5% and 19% for predicting no change", "least_change_taken_as_resolved": "7%"}, "dielectric constant κ": {"bar": "missed, with an error in a change of 37% (45% among films), against a bar of 15% and 90% for predicting no change", "least_change_taken_as_resolved": "57%"}, "Tauc gap": {"bar": "missed, with an error in a change of 23%, against a bar of 9% and 39% for predicting no change", "least_change_taken_as_resolved": "26%"}, "mean bond length": {"bar": "missed, with an error in a change of 2.7% among films, against a bar of 2% and 22% for predicting no change", "least_change_taken_as_resolved": "4%"}, "mean coordination number": {"bar": "missed, with an error in a change of 13% (15% among films), against a bar of 10% and 69% for predicting no change", "least_change_taken_as_resolved": "17%"}}}, "caution": "Some of these results are doubtful; see the notes after them.", "atoms_in_the_cell": {"B": 8, "O": 66, "Si": 27}, "density_g_per_cm3": 2.16, "youngs_modulus_gpa": 45.839, "mean_coordination": 3.771, "mean_bond_length_angstrom": 1.573, "formation_energy_ev_per_atom": -2.87, "bulk_modulus_gpa": 31.873, "shear_modulus_gpa": 18.186, "failures": [], "structure_from_the_learned_potential": {"cubic_cell_side_angstrom": 11.364, "positions_angstrom": {"B": [[6.559, 2.655, 3.987], [8.15, 5.473, 7.655], [10.977, 2.063, 9.667], [4.216, 3.546, 4.246], [2.936, 6.001, 9.636], [3.291, 10.907, 4.638], [10.835, 5.413, 10.069], [5.498, 10.156, 4.526]], "O": [[3.327, 9.312, 10.34], [10.96, 4.852, 8.83], [0.518, 6.484, 6.765], [0.885, 1.529, 3.379], [5.732, 4.64, 9.8], [1.694, 6.579, 9.698], [3.387, 6.398, 2.333], [11.252, 3.507, 2.076], [11.085, 4.712, 11.211], [0.699, 1.697, 10.468], [3.184, 4.737, 9.121], [8.383, 0.114, 6.068], [5.497, 8.892, 9.488], [7.469, 3.523, 4.576], [11.205, 2.193, 8.346], [8.983, 2.933, 6.914], [4.167, 9.852, 4.555], [4.876, 2.499, 8.56], [2.468, 11.087, 5.702], [10.547, 10.503, 4.861], [3.965, 2.944, 10.866], [5.216, 2.642, 4.256], [2.103, 4.342, 0.73], [0.765, 6.032, 2.119], [5.127, 8.043, 0.664], [6.938, 1.673, 3.146], [7.019, 1.735, 9.915], [10.529, 6.738, 10.17], [2.925, 3.075, 4.16], [3.786, 9.993, 7.737], [4.574, 4.176, 1.687], [4.007, 6.688, 10.12], [1.337, 10.715, 0.789], [6.372, 0.172, 7.932], [5.924, 11.151, 5.361], [10.976, 9.475, 2.428], [0.254, 8.673, 8.892], [1.932, 6.79, 4.469], [8.151, 1.739, 0.873], [9.546, 1.724, 3.16], [10.814, 0.963, 1.18], [8.034, 3.99, 10.854], [1.833, 8.669, 6.406], [7.948, 5.819, 8.951], [4.509, 4.89, 4.181], [8.143, 10.897, 2.328], [0.649, 8.325, 0.162], [1.372, 10.806, 8.047], [7.194, 4.741, 6.975], [10.969, 10.831, 10.163], [8.843, 8.828, 3.813], [6.633, 2.107, 6.434], [7.059, 6.387, 11.328], [10.781, 1.32, 6.014], [3.27, 0.42, 3.612], [6.305, 9.483, 3.679], [2.895, 2.076, 1.73], [11.129, 8.025, 4.752], [4.737, 0.172, 9.793], [7.513, 8.379, 1.646], [9.69, 2.13, 10.137], [11.253, 3.997, 6.435], [10.22, 10.533, 7.573], [1.934, 8.478, 2.387], [6.013, 6.286, 2.402], [9.323, 5.806, 7.018]], "Si": [[6.457, 7.264, 1.176], [8.231, 2.385, 10.777], [1.961, 6.91, 2.845], [11.357, 10.249, 8.69], [10.402, 9.199, 3.929], [10.866, 5.348, 7.268], [9.987, 11.282, 6.141], [0.596, 4.675, 1.211], [3.379, 3.379, 0.921], [4.485, 8.154, 10.57], [0.896, 9.276, 1.438], [4.43, 3.735, 9.535], [7.694, 9.433, 2.858], [10.571, 2.618, 6.926], [4.646, 5.475, 2.672], [2.479, 1.775, 3.269], [0.336, 0.358, 11.341], [7.165, 5.208, 10.238], [4.351, 10.064, 9.249], [5.761, 1.2, 9.053], [7.599, 3.379, 6.197], [2.361, 10.094, 6.976], [8.243, 1.146, 2.36], [0.504, 7.639, 10.09], [1.029, 7.505, 5.616], [10.989, 1.951, 2.456], [6.866, 0.507, 6.435]]}}, "structure_relaxed_by_dft": {"cubic_cell_side_angstrom": 11.347, "positions_angstrom": {"B": [[6.54, 2.645, 3.982], [8.139, 5.472, 7.637], [10.968, 2.066, 9.651], [4.2, 3.543, 4.248], [2.92, 5.982, 9.634], [3.282, 10.887, 4.631], [10.808, 5.399, 10.062], [5.483, 10.128, 4.51]], "O": [[3.305, 9.296, 10.331], [10.93, 4.843, 8.818], [0.525, 6.479, 6.762], [0.881, 1.502, 3.379], [5.724, 4.634, 9.76], [1.68, 6.569, 9.664], [3.388, 6.388, 2.322], [11.248, 3.495, 2.085], [11.065, 4.701, 11.204], [0.708, 1.701, 10.458], [3.178, 4.73, 9.096], [8.37, 0.116, 6.031], [5.473, 8.853, 9.48], [7.451, 3.52, 4.563], [11.193, 2.184, 8.328], [8.979, 2.937, 6.898], [4.15, 9.821, 4.551], [4.868, 2.486, 8.534], [2.465, 11.084, 5.701], [10.538, 10.485, 4.839], [3.975, 2.942, 10.848], [5.197, 2.633, 4.252], [2.105, 4.34, 0.726], [0.768, 6.026, 2.128], [5.116, 8.058, 0.687], [6.919, 1.662, 3.14], [7.017, 1.736, 9.891], [10.502, 6.726, 10.167], [2.905, 3.075, 4.159], [3.786, 9.98, 7.728], [4.575, 4.168, 1.691], [3.974, 6.658, 10.181], [1.344, 10.706, 0.793], [6.375, 0.163, 7.915], [5.907, 11.124, 5.345], [10.952, 9.45, 2.413], [0.229, 8.659, 8.873], [1.949, 6.783, 4.471], [8.142, 1.743, 0.871], [9.525, 1.721, 3.165], [10.79, 0.96, 1.18], [8.019, 3.994, 10.837], [1.825, 8.668, 6.404], [7.938, 5.824, 8.934], [4.504, 4.887, 4.18], [8.145, 10.876, 2.325], [0.663, 8.311, 0.157], [1.374, 10.793, 8.056], [7.182, 4.736, 6.959], [10.947, 10.827, 10.147], [8.827, 8.804, 3.814], [6.628, 2.102, 6.42], [7.02, 6.383, 11.304], [10.772, 1.324, 5.985], [3.273, 0.419, 3.606], [6.295, 9.462, 3.658], [2.882, 2.076, 1.727], [11.123, 8.008, 4.739], [4.745, 0.162, 9.784], [7.521, 8.368, 1.629], [9.682, 2.14, 10.122], [11.251, 3.996, 6.417], [10.206, 10.531, 7.55], [1.935, 8.472, 2.392], [6.015, 6.284, 2.408], [9.313, 5.803, 6.997]], "Si": [[6.445, 7.262, 1.178], [8.224, 2.39, 10.757], [1.968, 6.903, 2.847], [11.33, 10.238, 8.676], [10.388, 9.176, 3.918], [10.853, 5.342, 7.255], [9.973, 11.271, 6.113], [0.598, 4.667, 1.218], [3.381, 3.374, 0.918], [4.461, 8.134, 10.578], [0.9, 9.263, 1.432], [4.424, 3.725, 9.504], [7.688, 9.414, 2.85], [10.569, 2.616, 6.906], [4.647, 5.469, 2.674], [2.472, 1.769, 3.267], [0.337, 0.362, 11.326], [7.15, 5.209, 10.213], [4.341, 10.04, 9.244], [5.761, 1.193, 9.032], [7.592, 3.377, 6.182], [2.358, 10.09, 6.975], [8.225, 1.144, 2.356], [0.494, 7.627, 10.069], [1.037, 7.494, 5.614], [10.97, 1.942, 2.463], [6.853, 0.5, 6.41]]}}, "notes_on_the_results": {"known_limit": "Over the 6 cells of amorphous Si₇₉B₂₁ oxide, 3 of the 44 B atoms have only two neighbours. The learned potential's fast quench often leaves such atoms, so boron's coordination here, and the properties that depend on it, needn't be a real glass's."}, "run_times": ["melt and quench on the learned potential PET-MAD-S 1.6 (with VASP's single points, to correct its pressure), 6 runs (96 to 104 atoms): 4,156 to 9,091 s each on 4 vCPUs (AMD EPYC, Intel Xeon).", "r²SCAN+rVV10 relaxation in VASP, 6 runs (96 to 104 atoms): 273 to 1,172 s each on 16 vCPUs (AMD EPYC, Intel Xeon).", "r²SCAN response to a field in VASP, 4 runs (96 to 101 atoms): 721 to 2,018 s each on 16 vCPUs (AMD EPYC, Intel Xeon).", "r²SCAN response to a field in VASP (again, by damped steps, as the Born charges had missed their sum rule), 3 runs (96 to 101 atoms): 879 to 1,903 s each on 16 vCPUs (AMD EPYC, Intel Xeon).", "r²SCAN+rVV10 force constants in VASP, 4 runs (96 to 101 atoms): 388 to 584 s each on 16 vCPUs (AMD EPYC, Intel Xeon).", "r²SCAN+rVV10 elastic constants in VASP, 6 runs (96 to 104 atoms): 499 to 1,132 s each on 16 vCPUs (AMD EPYC, Intel Xeon).", "HSE06 levels in VASP, 4 runs (96 to 101 atoms): 123 to 170 s each on 16 vCPUs (AMD EPYC, Intel Xeon).", "r²SCAN optical spectrum in VASP, 4 runs (96 to 101 atoms): 398 to 609 s each on 16 vCPUs (AMD EPYC)."]}